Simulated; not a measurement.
{"formula": "Pd7Sn3", "space_group": "C2/m", "property": "plasma frequency and Fermi velocity", "method": {"name": "r²SCAN", "program": "The DFT code and BoltzTraP2 26.3.1", "known_error": "In our tests on 28 metals, its plasma frequencies missed the measured ones by 13% in the median and were mostly too high, most of all in the magnets Fe and FeSn, at 1.7 and 2.6 times the measured."}, "notes": ["BoltzTraP2 interpolated the bands from 947 irreducible k-points. The sums over the Fermi surface are at 300 K, without spin–orbit coupling. The plasma frequency is Drude's, unscreened. All electrons are taken to have one mean free path λ, which isn't calculated. Correlations that make electrons heavier are left out."], "values": {"plasma_frequency_eV": 4.72, "rms_fermi_velocity_1e5_m_per_s": 5.49, "resistivity_times_mean_free_path_1e-16_ohm_m2": 13.4, "lowest_plasma_frequency_eV": 4.01, "highest_plasma_frequency_eV": 5.45, "resistivity_times_mean_free_path_along_best_axis_1e-16_ohm_m2": 11.1, "resistivity_times_mean_free_path_along_worst_axis_1e-16_ohm_m2": 17.5}, "structure": {"cell": {"a": 14.358, "b": 4.17, "c": 5.686, "beta": 103.99}, "sites": [["Pd", "2a", 0, 0, 0], ["Pd", "4i", 0.2026, 0, 0.6326], ["Pd", "4i", 0.3831, 0, 0.1445], ["Pd", "4i", 0.4124, 0, 0.6631], ["Sn", "2c", 0, 0, 0.5], ["Sn", "4i", 0.1914, 0, 0.1534]], "relaxed_in": "r²SCAN", "starting_structure": "a calculated one from the Alexandria database"}, "ground_state": {"method": "r²SCAN", "program": "dft", "energy_above_hull_meV_per_atom": 33, "magnetic_order": "none"}, "notes_on_the_results": {"notes": ["The plasma frequency is 5.45 eV normal to the bc plane, 4.60 along b and 4.01 along c, with a root mean square of 4.72. On their own k-mesh, these sums have 0.47 states per eV and atom at the Fermi level.", "The resistivity times λ is 11.1 × 10⁻¹⁶ Ω m² at 6° from a, 13.1 along b and 17.5 at 6° from the normal to the ab plane, with a harmonic mean of 13.4."]}, "run_times": {"this_property": ["r²SCAN single point with band energies, 5 runs (10 atoms, 280 k-points): from 13 s (bands at 128 k-points) to 23 s (bands at 947 k-points) on 16 vCPUs (AMD EPYC), summing to 94 s.", "BoltzTraP2, band interpolation and Boltzmann transport, 3 runs (10 atoms): from 9 s (4 bands, 947 irreducible k-points) to 13 s (5 bands, 384 irreducible k-points) on 4 vCPUs (AMD EPYC), summing to 33 s.", "Together these used 27 vCPU-minutes."]}}